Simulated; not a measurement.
{"formula": "BaSrCaWO6", "space_group": "Cm", "property": "relaxed structure and formation energy", "method": {"name": "r²SCAN", "program": "dft", "known_error": "On oxides and halides in our tests, it missed measured formation enthalpies by 0.07 eV per atom and volumes by 1% on average. Its competing phases and elements may have used any of our builds. Put on one zero, their energies agreed within 0.13 meV per atom in nine of ten, but about one magnetic run in fifty ended in another state."}, "notes": ["A learned potential took the relaxation's first steps, and DFT finished it. No distortion of lower symmetry was looked for, except any that an order of spins or orbitals brings, so the crystal may be unstable against one.", "The values with spin–orbit coupling rest on a further run, with no atom moved. All the others leave it out.", "The hull is built from a list of measured and predicted phases of these elements, in the same method. Most of those were relaxed by a learned potential and then loosely by DFT, which in a few left the potential's cell as it was.", "In our tests the cohesive energies of 22 transition metals missed by 0.4 eV per atom on average, and a compound carries its elements' errors in proportion.", "A label such as O1 counts that element's sites, in the structure's order.", "The relaxed crystal is itself among the listed phases, one from the Materials Project.", "In a wide-gap oxide of Ti, V, Nb, Ta, Mo or W, the gap in r²SCAN is typically 0 to 15% below the measured edge of absorption, by our tests."], "structure": {"cell": {"a": 10.121, "b": 5.87, "c": 5.92, "beta": 125.15}, "sites": [["Ba", "2a", 0, 0, 0], ["Sr", "2a", 0.4975, 0, 0.4826], ["Ca", "2a", 0.2501, 0, 0.747], ["W", "2a", 0.7487, 0, 0.2472], ["O", "2a", 0.5236, 0, 0.9388], ["O", "2a", 0.976, 0, 0.5315], ["O", "4b", 0.2093, 0.2769, 0.4419], ["O", "4b", 0.2861, 0.2605, 0.0681]], "relaxed_in": "r²SCAN", "before_relaxation": {"source": "a calculated one from the Materials Project", "space_group": "Cm", "cell": {"a": 10.255, "b": 5.959, "c": 5.986, "beta": 125.05}, "sites": [["Ba", "2a", 0, 0, 0], ["Sr", "2a", 0.4973, 0, 0.478], ["Ca", "2a", 0.2503, 0, 0.7461], ["W", "2a", 0.7497, 0, 0.2469], ["O", "2a", 0.5241, 0, 0.9347], ["O", "2a", 0.9777, 0, 0.5327], ["O", "4b", 0.209, 0.2769, 0.4425], ["O", "4b", 0.2886, 0.2591, 0.0689]]}}, "values": {"formation_energy_eV_per_atom": -3.052, "energy_above_hull_meV_per_atom": 14, "cohesive_energy_eV_per_atom": 6.14, "band_gap_eV": 3.48, "gap_is_direct": true, "least_direct_gap_eV": 3.48, "density_g_per_cm3": 6.29, "volume_Å3_per_atom": 14.38, "magnetic_order": "none", "formation_energy_with_spin_orbit_eV_per_atom": -3.047, "band_gap_with_spin_orbit_eV": 3.45, "least_direct_gap_with_spin_orbit_eV": 3.45, "dimensions_of_bonding": 3, "is_polar": true, "nearest_neighbours_Å": {"W–O": 1.91, "Ca–O": 2.28, "Sr–O": 2.56, "Ba–O": 2.64}, "neighbours": {"Ba": "11 O at 2.64 to 3.18 Å [1 more O at 3.29 Å]", "Sr": "12 O (5 at 2.56 to 2.64 and 7 at 2.97 to 3.38 Å) [distorted SrO₁₂ cuboctahedron]", "Ca": "6 O at 2.28 to 2.31 Å [CaO₆ octahedron, angles 83 to 93°]", "W": "6 O (1 at 1.91, 2 at 1.92 and 3 at 1.93 Å) [WO₆ octahedron, angles 85 to 94°]", "O1": "1 W at 1.93 Å, 1 Ca at 2.31 Å, 1 Sr at 2.56 Å and 2 Ba at 2.98 Å", "O2": "1 W at 1.91 Å, 1 Ca at 2.29 Å, 1 Ba at 2.64 Å and 2 Sr at 2.97 Å", "O3": "1 W at 1.93 Å, 1 Ca at 2.28 Å, 2 Sr at 2.64 and 3.23 Å and 2 Ba at 2.76 and 3.18 Å", "O4": "1 W at 1.92 Å, 1 Ca at 2.30 Å, 2 Sr at 2.63 and 3.30 Å and 2 Ba at 2.80 and 3.09 Å"}, "shortest_distances_of_other_pairs_Å": {"Sr–W": 3.53, "Sr–Ca": 3.56, "Ba–W": 3.58, "Ba–Ca": 3.59}, "lowest_mixture_of_other_formulas": [{"formula": "Ba2CaWO6", "space_group": "C2/m", "share_of_atoms": 0.5, "formation_energy_eV_per_atom": -3.073, "structure_is_from": "the Materials Project"}, {"formula": "Sr2CaWO6", "space_group": "P2_1/c", "share_of_atoms": 0.5, "formation_energy_eV_per_atom": -3.058, "structure_is_from": "the Materials Project"}], "energy_above_that_mixture_meV_per_atom": 14}, "notes_on_the_results": {"notes": ["Through its 11 O, Ba shares faces with 6 Sr, 3 Ca and 3 W, edges with 1 Ca and 1 W, and corners with 10 Ba. Through its 12 O, Sr shares faces with 6 Ba, 4 Ca and 4 W, and corners with 12 Sr. Through its 6 O, Ca shares faces with 3 Ba and 4 Sr, an edge with 1 Ba, and corners with 6 W. Through its 6 O, W shares faces with 3 Ba and 4 Sr, an edge with 1 Ba, and corners with 6 Ca.", "The formation energy is relative to bcc Ba, fcc Sr (ferromagnetic in r²SCAN, unlike the real metal; the moments lower that metal by about 8 meV per Sr atom), fcc Ca, bcc W and O₂ molecules.", "Another structure of this formula, one from the Materials Project in space group P-1, lies 1 meV per atom above the crystal, which counts as a tie, and has nearly the same volume.", "No moments survive from a start with parallel spins.", "The band gap is direct, at the zone-boundary point k = (1, 0, 0). Here k is in the reciprocal axes of the conventional cell."]}, "run_times": {"relaxation_and_ground_state": ["r²SCAN single point, 3 runs (10 atoms): from 8 s (4×4×4 k-mesh, spin-polarised) to 23 s (300 k-points) on 4 vCPUs, summing to 40 s.", "r²SCAN relaxation (10 atoms, 4×4×4 k-mesh, 4 steps): 15 s on 4 vCPUs (Intel Xeon 6975P-C).", "r²SCAN single point with band energies, 3 runs (10 atoms, 4×4×4 k-mesh): from 7 s (bands at 18 k-points) to 27 s (bands at 134 k-points) on 4 vCPUs, summing to 41 s.", "r²SCAN+SOC single point with band energies (10 atoms, 48 k-points, bands at 8 k-points): 10 s on 16 vCPUs (Intel Xeon).", "Together these used 9.1 vCPU-minutes."]}}